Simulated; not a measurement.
{"material": "CoAl(110) on N-ended TaN(11−21) (ε-TaN structure)", "family": "metal films on conducting carbides and nitrides", "design": {"metal": "CoAl(110)", "substrate": "epsilon-TaN(11-21):N"}, "interface": "CoAl(110) on N-ended TaN(11−21) (ε-TaN structure)", "metal_structure": "caesium chloride", "model": "A clean film on a clean face, at 0 K. It is strained to a common cell with at least six of its atoms to a layer, and never to a smaller one or a multiple of that, even where the two lattices match, so it usually meets the face at many different sites. The work of adhesion is the work to part them, or twice the metal's surface energy if that is less. The contact angle follows from it by the Young–Dupré equation.", "method": "r²SCAN+rVV10 with PAW at 450 eV, in the DFT code. The learned potential PET-MAD searched for the face's reconstruction and the film's placing, and DFT relaxed the lowest that it found, with the ceramic's lower half held and the film's outer layers rigid. There is no dipole correction. Each material's crystal and surface energy, and an insulator's band edges, were calculated once beforehand, and aren't among this design's timed runs.", "check_against_measurements": {"summary": "The work of adhesion was compared with published wetting, mostly read at second hand (Samsonov 1980, Xiao 1996, Nicholas 1998, Frage 2002, and others). Nearly all is of liquid drops, whose works were divided by 0.78, the median ratio of the liquids' measured tensions to the calculated surface energies. Only six pairs on these crystals were scored, too few for a verdict. Changes between Ag, Cu, Co and Ni on TiN were 0.89 J/m² off, against 1.68 for predicting none. The one change of substrate was 2.7 J/m² off, against a single doubtful angle for Co on ZrN, so the least change is supported only for a change of metal. On TiN and TiC, Ag, Cu, Co and Sn came out 0.5 to 1.2 J/m² too high. Pairs that reacted in the laboratory or were disputed were left out, though some are allowed here, such as Co on TiC. The angle was not scored, and the height is unchecked. Those six are all on the rock salt structure. Two that were found later, Cu on Mo₂C and Ag on Ti₂SnC, were missed by 0.1 and 0.2 J/m². The second was calculated to wet fully, so its value is just twice silver's surface energy. The other structures are unchecked, as are films of Sb, Bi and compounds.", "properties": {"work of adhesion": {"bar": "missed, with an error in a change of 1.30 J/m² where at most 0.45 was allowed, on 4 independent changes where 8 were needed", "least_change_taken_as_resolved": "1.5 J/m²"}}}, "warnings": ["This face's ending names its highest atoms, or an ionic crystal's highest cation, which needn't make up its whole outer plane.", "The film is perfectly ordered, and none of its elements is let gather at a face. Its contact angle is only formal."], "work_of_adhesion_J_per_m2": 3.02, "work_to_part_J_per_m2": 3.02, "work_to_part_before_sides_relax_J_per_m2": 4.01, "work_to_part_by_PET_MAD_J_per_m2": 2.49, "given_back_as_sides_relax_J_per_m2": {"film": 0.44, "ceramic": 0.55}, "contact_angle_degrees": 83, "metal_surface_energy_J_per_m2": 2.67, "ceramic_surface_energy_mean_of_both_faces_J_per_m2": 3.29, "first_layer_above_highest_ceramic_atom_angstrom": 1.36, "first_layer_to_nearest_ceramic_atom": {"Al–Ta": {"least_angstrom": 2.57, "mean_angstrom": 2.91, "film_atoms": 6, "film_atoms_near_the_least": 2, "near_means_within_angstrom": 0.35}, "Al–N": {"least_angstrom": 1.94, "mean_angstrom": 2.55, "film_atoms": 6, "film_atoms_near_the_least": 2, "near_means_within_angstrom": 0.35}, "Co–Ta": {"least_angstrom": 2.43, "mean_angstrom": 2.56, "film_atoms": 6, "film_atoms_near_the_least": 6, "near_means_within_angstrom": 0.35}, "Co–N": {"least_angstrom": 1.88, "mean_angstrom": 2.16, "film_atoms": 6, "film_atoms_near_the_least": 5, "near_means_within_angstrom": 0.35}}, "in_the_top_angstrom_of_a_cell_of_the_bare_face": "2 N and 1 Ta", "area_angstrom2": 70.0, "film_principal_strains": [0.0632, -0.0227], "angle_as_laid_between_film_shortest_in_plane_bond_and_face_shortest_repeat_degrees": 11.5, "k_mesh": [3, 3, 1], "crystals": ["TaN is indexed in P-62m, with a = 5.189 Å, c = 2.904 Å, as DFT relaxed it. It started from the Crystallography Open Database's entry 2106407, which PET-MAD relaxed first.", "CoAl is indexed in Pm-3m, with a = 2.818 Å, as DFT relaxed it. It started from the Materials Project's entry mp-284, which PET-MAD relaxed first."], "structure_relaxed_by_PET_MAD": {"cell_angstrom": [[-5.101, 5.886, 0.0], [-6.792, -5.886, 0.0], [0.0, 0.0, 27.013]], "elements": ["Ta", "Ta", "N", "N", "N", "N", "N", "N", "Ta", "Ta", "Ta", "Ta", "Ta", "Ta", "N", "N", "N", "N", "N", "N", "Ta", "Ta", "Ta", "Ta", "Ta", "Ta", "N", "N", "N", "N", "N", "N", "Ta", "Ta", "Ta", "Ta", "Ta", "Ta", "N", "N", "N", "N", "N", "N", "Ta", "Ta", "Ta", "Ta", "Ta", "Ta", "N", "N", "N", "N", "N", "N", "Ta", "Ta", "Ta", "Ta", "Al", "Al", "Al", "Al", "Al", "Al", "Co", "Co", "Co", "Co", "Co", "Co", "Al", "Al", "Al", "Al", "Al", "Al", "Co", "Co", "Co", "Co", "Co", "Co", "Al", "Al", "Al", "Al", "Al", "Al", "Co", "Co", "Co", "Co", "Co", "Co", "Al", "Al", "Al", "Al", "Al", "Al", "Co", "Co", "Co", "Co", "Co", "Co"], "positions_angstrom": [[-6.842, 1.352, 13.57], [-7.85, -4.476, 13.577], [-4.73, -1.559, 13.766], [-3.905, 4.307, 13.776], [-8.298, -2.617, 14.219], [-7.506, 3.173, 13.895], [-2.244, -0.184, 13.259], [-8.216, -0.085, 13.16], [-5.848, 4.21, 13.091], [-6.704, -1.608, 13.142], [-10.225, 0.357, 13.228], [-4.202, 0.362, 13.066], [-3.716, -2.598, 12.255], [-2.875, 3.257, 12.296], [-5.968, 0.062, 11.828], [-6.846, -5.826, 11.846], [-7.041, 3.873, 11.312], [-7.895, -2.005, 11.356], [-9.654, 1.599, 11.457], [-3.687, 1.61, 11.386], [-5.763, 2.108, 11.111], [-6.616, -3.758, 11.153], [-8.063, 0.135, 11.119], [-2.105, 0.12, 11.115], [-5.098, -0.978, 10.246], [-4.25, 4.909, 10.266], [-7.408, 1.687, 9.768], [-1.462, 1.687, 9.768], [-3.323, -0.333, 9.424], [-9.269, -0.333, 9.424], [-5.99, -2.645, 9.424], [-5.144, 3.241, 9.424], [-9.493, 1.805, 9.216], [-3.546, 1.805, 9.216], [-7.229, 3.767, 9.216], [-8.074, -2.119, 9.216], [-6.525, 0.669, 8.24], [-7.37, -5.217, 8.24], [-3.699, -2.589, 7.776], [-9.646, -2.589, 7.776], [-5.583, -4.575, 7.514], [-4.737, 1.311, 7.514], [-1.468, -1.012, 7.514], [-7.414, -1.012, 7.514], [-5.8, -2.434, 7.27], [-4.955, 3.452, 7.27], [-3.557, -0.493, 7.268], [-9.503, -0.493, 7.268], [-7.876, 2.227, 6.273], [-8.721, -3.659, 6.273], [-5.188, -0.877, 5.946], [-4.342, 5.009, 5.946], [-6.117, 2.947, 5.5], [-6.962, -2.939, 5.5], [-8.841, 0.586, 5.503], [-2.894, 0.586, 5.503], [-5.856, -4.749, 5.502], [-5.01, 1.137, 5.502], [-1.259, -0.765, 5.502], [-7.205, -0.765, 5.502], [-7.349, 5.275, 15.408], [-9.79, 8.005, 15.433], [-9.51, 3.131, 15.333], [-12.158, 6.054, 15.85], [-11.575, 1.241, 15.741], [-14.438, 4.284, 15.46], [-9.948, 5.481, 15.429], [-7.073, 2.764, 15.69], [-12.037, 3.564, 15.648], [-9.298, 0.803, 15.728], [-14.068, 1.855, 15.693], [-11.663, -1.137, 15.492], [-8.571, 6.626, 17.49], [-5.962, 3.737, 17.536], [-10.8, 4.647, 17.574], [-8.233, 1.783, 17.61], [-13.067, 2.717, 17.641], [-10.526, -0.248, 17.591], [-8.409, 4.215, 17.493], [-10.92, 7.151, 17.567], [-10.623, 2.257, 17.606], [-13.257, 5.131, 17.628], [-12.954, 0.257, 17.529], [-15.488, 3.206, 17.507], [-7.267, 5.174, 19.521], [-9.817, 8.117, 19.521], [-9.531, 3.212, 19.521], [-12.081, 6.155, 19.521], [-11.795, 1.25, 19.521], [-14.345, 4.193, 19.521], [-9.674, 5.664, 19.521], [-7.124, 2.721, 19.521], [-11.938, 3.702, 19.521], [-9.388, 0.759, 19.521], [-14.202, 1.74, 19.521], [-11.652, -1.203, 19.521], [-8.542, 6.645, 21.513], [-5.992, 3.702, 21.513], [-10.806, 4.683, 21.513], [-8.256, 1.74, 21.513], [-13.07, 2.721, 21.513], [-10.52, -0.222, 21.513], [-8.399, 4.193, 21.513], [-10.949, 7.136, 21.513], [-10.663, 2.231, 21.513], [-13.213, 5.174, 21.513], [-12.927, 0.269, 21.513], [-15.477, 3.212, 21.513]]}, "structure_relaxed_by_DFT": {"cell_angstrom": [[-5.101, 5.886, 0.0], [-6.792, -5.886, 0.0], [0.0, 0.0, 27.013]], "elements": ["Ta", "Ta", "N", "N", "N", "N", "N", "N", "Ta", "Ta", "Ta", "Ta", "Ta", "Ta", "N", "N", "N", "N", "N", "N", "Ta", "Ta", "Ta", "Ta", "Ta", "Ta", "N", "N", "N", "N", "N", "N", "Ta", "Ta", "Ta", "Ta", "Ta", "Ta", "N", "N", "N", "N", "N", "N", "Ta", "Ta", "Ta", "Ta", "Ta", "Ta", "N", "N", "N", "N", "N", "N", "Ta", "Ta", "Ta", "Ta", "Al", "Al", "Al", "Al", "Al", "Al", "Co", "Co", "Co", "Co", "Co", "Co", "Al", "Al", "Al", "Al", "Al", "Al", "Co", "Co", "Co", "Co", "Co", "Co", "Al", "Al", "Al", "Al", "Al", "Al", "Co", "Co", "Co", "Co", "Co", "Co", "Al", "Al", "Al", "Al", "Al", "Al", "Co", "Co", "Co", "Co", "Co", "Co"], "positions_angstrom": [[-6.86, 1.356, 13.572], [-7.833, -4.483, 13.58], [-4.718, -1.596, 13.743], [-3.891, 4.292, 13.739], [-8.286, -2.604, 14.218], [-7.448, 3.232, 13.863], [-2.243, -0.16, 13.193], [-8.186, -0.112, 13.14], [-5.846, 4.2, 13.082], [-6.707, -1.634, 13.131], [-10.201, 0.309, 13.256], [-4.197, 0.354, 13.106], [-3.689, -2.618, 12.244], [-2.855, 3.245, 12.274], [-5.949, 0.082, 11.84], [-6.822, -5.815, 11.858], [-7.045, 3.882, 11.29], [-7.897, -1.994, 11.332], [-9.653, 1.596, 11.43], [-3.69, 1.605, 11.38], [-5.774, 2.108, 11.102], [-6.62, -3.77, 11.148], [-8.053, 0.143, 11.111], [-2.092, 0.127, 11.101], [-5.105, -0.975, 10.24], [-4.256, 4.914, 10.257], [-7.408, 1.687, 9.768], [-1.462, 1.687, 9.768], [-3.323, -0.333, 9.424], [-9.269, -0.333, 9.424], [-5.99, -2.645, 9.424], [-5.144, 3.241, 9.424], [-9.493, 1.805, 9.216], [-3.546, 1.805, 9.216], [-7.229, 3.767, 9.216], [-8.074, -2.119, 9.216], [-6.525, 0.669, 8.24], [-7.37, -5.217, 8.24], [-3.699, -2.589, 7.776], [-9.646, -2.589, 7.776], [-5.583, -4.575, 7.514], [-4.737, 1.311, 7.514], [-1.468, -1.012, 7.514], [-7.414, -1.012, 7.514], [-5.8, -2.434, 7.27], [-4.955, 3.452, 7.27], [-3.557, -0.493, 7.268], [-9.503, -0.493, 7.268], [-7.876, 2.227, 6.273], [-8.721, -3.659, 6.273], [-5.188, -0.877, 5.946], [-4.342, 5.009, 5.946], [-6.117, 2.947, 5.5], [-6.962, -2.939, 5.5], [-8.841, 0.586, 5.503], [-2.894, 0.586, 5.503], [-5.856, -4.749, 5.502], [-5.01, 1.137, 5.502], [-1.259, -0.765, 5.502], [-7.205, -0.765, 5.502], [-7.38, 5.3, 15.473], [-9.813, 7.969, 15.466], [-9.589, 3.121, 15.415], [-12.201, 6.058, 15.853], [-11.607, 1.235, 15.77], [-14.442, 4.291, 15.493], [-10.033, 5.425, 15.369], [-7.11, 2.787, 15.663], [-12.059, 3.549, 15.648], [-9.332, 0.805, 15.692], [-14.054, 1.885, 15.678], [-11.669, -1.11, 15.46], [-8.582, 6.649, 17.497], [-5.987, 3.739, 17.524], [-10.834, 4.655, 17.575], [-8.262, 1.796, 17.602], [-13.092, 2.734, 17.648], [-10.542, -0.235, 17.595], [-8.442, 4.228, 17.491], [-10.947, 7.149, 17.561], [-10.654, 2.266, 17.617], [-13.293, 5.15, 17.633], [-12.969, 0.265, 17.542], [-15.505, 3.222, 17.49], [-7.292, 5.184, 19.524], [-9.843, 8.127, 19.524], [-9.556, 3.222, 19.524], [-12.107, 6.165, 19.524], [-11.82, 1.26, 19.524], [-14.371, 4.203, 19.524], [-9.7, 5.675, 19.524], [-7.149, 2.732, 19.524], [-11.964, 3.713, 19.524], [-9.413, 0.77, 19.524], [-14.228, 1.751, 19.524], [-11.677, -1.192, 19.524], [-8.568, 6.656, 21.517], [-6.017, 3.713, 21.517], [-10.832, 4.694, 21.517], [-8.281, 1.751, 21.517], [-13.096, 2.732, 21.517], [-10.545, -0.211, 21.517], [-8.424, 4.203, 21.517], [-10.975, 7.146, 21.517], [-10.688, 2.241, 21.517], [-13.239, 5.184, 21.517], [-12.952, 0.279, 21.517], [-15.503, 3.222, 21.517]]}, "run_times": ["search of a film's placings with PET-MAD (108 atoms): 81 s on 16 vCPUs (Intel Xeon).", "r²SCAN+rVV10 relaxation of a slab, 5 runs (48 to 108 atoms): 33 to 269 s each on 16 vCPUs (AMD EPYC, Intel Xeon)."]}